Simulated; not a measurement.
{"material": "HfO2 with Sr on 3.12% of the cation sites and Mo on 3.12% of the cation sites, stress-free", "series": ["Fluorite oxides with 1 Sr on cation sites and 1 Mo on cation sites, in a cell of 32 formula units, stress-free: the host changes", "HfO2 with 1 X on cation sites and 1 Mo on cation sites, in a cell of 32 formula units, stress-free: the element X changes", "HfO2 with n Sr on cation sites and n Mo on cation sites, in a cell of 32 formula units, stress-free: the number n changes"], "method": "Plane-wave PAW DFT in our DFT code, with static nuclei, in a neutral periodic cell of 32 formula units, Hf30SrMoO64. Structures were searched with the learned potential PET-MAD, which also proposed the steps, and relaxed on r²SCAN+rVV10's forces at the k-point (¼, ¼, ¼). Values in r²SCAN, PBEsol and LDA are each relaxed again in that functional, on its own lattice, and HSE06's are single points on the r²SCAN+rVV10 structures. Energies, gaps and charges are taken on four k-points that include Γ, after a search for lower electronic states, which also tries spin in the main method, and in the others if the gap is narrow. A gap is between the last filled and the first empty level there, a defect's included. The smooth cutoff is centred at 570 eV, or 510 eV in HSE06. The cell's edges are free and its angles held, but for the monoclinic phase's own. The polar phase's long axis is a, its polar and spacer layers alternate along b, and its polar axis is c. Space groups are those of the pure oxides. Each phase was tested for a plateau by relaxing its atoms further, towards 0.001 eV/Å, and then its cell if they moved, and any fall of over 0.5 meV per formula unit was kept. The cations are in one fixed quasi-random arrangement. Coordinations are Hoppe's effective ones, with their weighted bond lengths. The search for the tetragonal phase leans against forms in which Hf and Zr lose their eighth bond, and of two searches for a sevenfold phase, one that keeps it whole is preferred to one that half collapses. Two cells' levels are lined up by the mean electrostatic potential at their O atoms. There is no vibrational, surface or interface energy.", "known_errors": ["The checks against measurements give mean differences, for r²SCAN+rVV10 unless another method is named. Our marks were set beforehand. A value's is in brackets, and changes between compositions or stresses have to be within 50% of their size, with 80% going the right way.", "The polar phase's lattice constants, against measured ones of HfO2 with Ce, Y or Zr and of ZrO2: 0.6% off on 16 values (mark 1%). This met our marks.", "The HSE06 gap, against a film of Hf0.5Zr0.5O2: 6% too high on 1 value (mark 10%). This met our marks.", "The tetragonal phase's energy over the monoclinic's at 0 K, against the heats of that change in hot HfO2 and ZrO2: 28% too high on 2 values (mark 30%); the change is 98% off. This missed our marks.", "Whether the dopants with which one lab found a high remanent polarisation (Y, La, Sr, Ba, Nd, Sm and Er) favour polar over monoclinic HfO2, at 6.25%, more than those with a low one (Al, Ga, In, Mg, Co and Ni): 42 of 42 pairs go the right way. This met our marks. The order within either group wasn't tested.", "Which way HfO2's phases move with more Y, Sr, Ba, Mg or Ce, against experiment: 5 of 6 go the right way. This met our marks. The wrong one is Mg's.", "Other dopants weren't checked, nor the effects of vacancies or strain.", "VASP's r²SCAN+rVV10 differs by 6% on 23 energies (of 36 meV per formula unit on average).", "In undoped crystals, on 33 energies (of 47 meV per formula unit on average), the differences from the RPA are 6% for r²SCAN+rVV10, 33% for r²SCAN, 13% for PBEsol, 35% for LDA and 50% for HSE06.", "A doped cell's stress-free phases are searched twice, the second time harder. So a lower form may remain.", "Another quasi-random arrangement of the dopants changed 84 energies between phases by 24% on average, and 28 meV per formula unit at most."], "doubts": ["Some of these results are doubtful; see the notes after them."], "energy_over_the_polar_phase_meV_per_formula_unit": {"monoclinic (P2₁/c)": {"methods_agree_on_the_sign": "yes"}, "antipolar orthorhombic (Pbca)": {"methods_agree_on_the_sign": "yes"}, "tetragonal (P4₂/nmc)": {"methods_agree_on_the_sign": "yes among these, but there is no value in r²SCAN"}, "non-polar orthorhombic (Pbcn)": {"methods_agree_on_the_sign": "no among these, but there is no value in LDA"}}, "lowest_of_these": {"r²SCAN+rVV10": "monoclinic", "r²SCAN": "monoclinic", "PBEsol": "monoclinic", "LDA": "monoclinic", "HSE06": "monoclinic"}, "r²SCAN+rVV10_over_the_polar_phase_in_two_other_quasi_random_arrangements_searched_once_meV_per_formula_unit": [{"monoclinic": -36.9, "antipolar": -22.5, "tetragonal": 29.0, "Pbcn": 36.9}, {"monoclinic": -39.2, "antipolar": -17.0, "tetragonal": 38.2, "Pbcn": 40.5}], "changes": {"from": "HfO2, stress-free", "the monoclinic (P2₁/c) phase's energy over the polar phase's, in meV per formula unit": {"methods_agree_on_the_sign": "yes"}, "the antipolar orthorhombic (Pbca) phase's energy over the polar phase's, in meV per formula unit": {"r²SCAN": 0.0, "HSE06": 0.8, "methods_agree_on_the_sign": "too close to tell"}, "the tetragonal (P4₂/nmc) phase's energy over the polar phase's, in meV per formula unit": {"methods_agree_on_the_sign": "yes among these, but there is no value in r²SCAN"}, "the non-polar orthorhombic (Pbcn) phase's energy over the polar phase's, in meV per formula unit": {"methods_agree_on_the_sign": "yes among these, but there is no value in LDA"}, "the polar phase's gap, in eV": {"r²SCAN+rVV10": -2.97, "r²SCAN": -2.92, "PBEsol": -2.63, "LDA": -2.65, "HSE06": -3.15, "methods_agree_on_the_sign": "yes"}, "the polar phase's last filled and first empty levels, in eV": {"HSE06": [0.14, -3.01]}}, "phases": {"polar orthorhombic (Pca2₁)": {"search": "PET-MAD relaxed 51 starts, of which 51 kept this phase, and r²SCAN+rVV10 refined 2.", "r²SCAN+rVV10": {"a_b_c_A": [5.246, 5.032, 5.061], "volume_per_cation_site_A3": 33.4, "by_element": {"Sr": {"coordination": 6.8, "bond_A": 2.376, "bader_charge_e": 1.59}, "Hf": {"coordination": 6.7, "bond_A": 2.129, "bader_charge_e": 2.73}, "Mo": {"coordination": 6.0, "bond_A": 1.963, "bader_charge_e": 2.85}, "O": {"coordination": 3.3, "bond_A": 2.121, "bader_charge_e": -1.35}}, "mean_anion_shifts_from_fluorite_A": {"tetragonal_along_a": 0.355, "polar_along_c": 0.283, "antipolar_along_c": 0.284}, "rms_shift_from_the_pure_phase_A": 0.1}, "r²SCAN": {"a_b_c_A": [5.266, 5.045, 5.077]}, "PBEsol": {"a_b_c_A": [5.242, 5.032, 5.059]}, "LDA": {"a_b_c_A": [5.193, 4.991, 5.014]}, "gap_eV": {"r²SCAN+rVV10": 2.01, "r²SCAN": 2.06, "PBEsol": 1.75, "LDA": 1.72, "HSE06": 2.99}}, "monoclinic (P2₁/c)": {"search": "PET-MAD relaxed 51 starts, of which 51 kept this phase, and r²SCAN+rVV10 refined 2.", "r²SCAN+rVV10": {"a_b_c_A": [5.254, 5.101, 5.199], "angles_deg": [90.0, 90.0, 99.1], "volume_per_cation_site_A3": 34.4, "by_element": {"Sr": {"coordination": 6.7, "bond_A": 2.363, "bader_charge_e": 1.58}, "Hf": {"coordination": 6.7, "bond_A": 2.126, "bader_charge_e": 2.72}, "Mo": {"coordination": 6.0, "bond_A": 1.963, "bader_charge_e": 2.84}, "O": {"coordination": 3.3, "bond_A": 2.121, "bader_charge_e": -1.34}}}, "r²SCAN": {"a_b_c_A": [5.298, 5.127, 5.196], "angles_deg": [90.0, 90.0, 99.3]}, "PBEsol": {"a_b_c_A": [5.27, 5.11, 5.19], "angles_deg": [90.0, 90.0, 99.5]}, "LDA": {"a_b_c_A": [5.209, 5.06, 5.155], "angles_deg": [90.0, 90.0, 99.4]}, "gap_eV": {"r²SCAN+rVV10": 1.9, "r²SCAN": 1.9, "PBEsol": 1.64, "LDA": 1.65, "HSE06": 2.86}, "last_filled_and_first_empty_levels'_shifts_from_the_polar_phase_eV": {"HSE06": [-0.02, -0.15]}}, "antipolar orthorhombic (Pbca)": {"search": "PET-MAD relaxed 51 starts, of which 51 kept this phase, and r²SCAN+rVV10 refined 2.", "r²SCAN+rVV10": {"a_b_c_A": [5.227, 5.004, 5.062], "volume_per_cation_site_A3": 33.1, "by_element": {"Sr": {"coordination": 6.8, "bond_A": 2.384, "bader_charge_e": 1.59}, "Hf": {"coordination": 6.8, "bond_A": 2.133, "bader_charge_e": 2.73}, "Mo": {"coordination": 6.3, "bond_A": 1.975, "bader_charge_e": 2.85}, "O": {"coordination": 3.4, "bond_A": 2.124, "bader_charge_e": -1.35}}}, "r²SCAN": {"a_b_c_A": [5.237, 5.019, 5.079]}, "PBEsol": {"a_b_c_A": [5.225, 5.004, 5.061]}, "LDA": {"a_b_c_A": [5.183, 4.961, 5.014]}, "gap_eV": {"r²SCAN+rVV10": 1.97, "r²SCAN": 1.97, "PBEsol": 1.72, "LDA": 1.72, "HSE06": 2.96}, "last_filled_and_first_empty_levels'_shifts_from_the_polar_phase_eV": {"HSE06": [-0.01, -0.03]}}, "tetragonal (P4₂/nmc)": {"search": "PET-MAD relaxed 67 starts, of which 63 kept this phase, and r²SCAN+rVV10 refined 5.", "r²SCAN+rVV10": {"a_b_c_A": [5.205, 5.076, 5.068], "volume_per_cation_site_A3": 33.48, "by_element": {"Sr": {"coordination": 7.8, "bond_A": 2.428, "bader_charge_e": 1.59}, "Hf": {"coordination": 6.5, "bond_A": 2.131, "bader_charge_e": 2.74}, "Mo": {"coordination": 4.0, "bond_A": 1.798, "bader_charge_e": 2.81}, "O": {"coordination": 3.2, "bond_A": 2.116, "bader_charge_e": -1.35}}, "rms_shift_from_the_pure_phase_A": 0.23, "share_of_Hf_and_Zr_with_eight_bonds_of_those_that_vacancies_allow": 0.6}, "PBEsol": {"a_b_c_A": [5.198, 5.076, 5.067]}, "LDA": {"a_b_c_A": [5.116, 5.035, 5.018]}, "gap_eV": {"r²SCAN+rVV10": 2.61, "PBEsol": 2.32, "HSE06": 3.63}, "last_filled_and_first_empty_levels'_shifts_from_the_polar_phase_eV": {"HSE06": [-0.17, 0.47]}}, "non-polar orthorhombic (Pbcn)": {"search": "PET-MAD relaxed 51 starts, of which 51 kept this phase, and r²SCAN+rVV10 refined 2.", "r²SCAN+rVV10": {"a_b_c_A": [5.684, 4.93, 5.196], "volume_per_cation_site_A3": 36.41, "by_element": {"Sr": {"coordination": 6.3, "bond_A": 2.415, "bader_charge_e": 1.61}, "Hf": {"coordination": 5.8, "bond_A": 2.081, "bader_charge_e": 2.73}, "Mo": {"coordination": 5.3, "bond_A": 1.899, "bader_charge_e": 2.9}, "O": {"coordination": 2.8, "bond_A": 2.071, "bader_charge_e": -1.35}}}, "r²SCAN": {"a_b_c_A": [5.738, 4.923, 5.225]}, "PBEsol": {"a_b_c_A": [5.693, 4.928, 5.196]}, "gap_eV": {"r²SCAN+rVV10": 2.63, "r²SCAN": 2.6, "PBEsol": 2.36, "HSE06": 3.65}, "last_filled_and_first_empty_levels'_shifts_from_the_polar_phase_eV": {"HSE06": [-0.35, 0.31]}}}, "r²SCAN+rVV10_structure_of_the_polar_phase": {"cell_A": [[10.492, 0.0, 0.0], [0.0, 10.065, 0.0], [0.0, 0.0, 10.122]], "fractional_positions": {"Sr": "0.0098 0.0044 0.0014", "Hf": "0.0181 0.0089 0.4996; 0.9829 0.2423 0.2518; 0.9855 0.2396 0.7509; 0.0143 0.5088 0.9993; 0.0153 0.5096 0.5004; 0.9799 0.7452 0.2553; 0.9826 0.7399 0.7483; 0.2339 0.0131 0.2514; 0.2341 0.0071 0.7475; 0.2623 0.2375 0.9914; 0.2665 0.2410 0.5010; 0.2338 0.5077 0.7518; 0.2715 0.7439 0.9959; 0.2653 0.7434 0.5023; 0.5157 0.0093 0.0008; 0.5169 0.0058 0.5003; 0.4896 0.2399 0.2541; 0.4841 0.2390 0.7508; 0.5172 0.5074 0.9983; 0.5174 0.5045 0.5022; 0.4835 0.7443 0.2473; 0.4862 0.7399 0.7482; 0.7351 0.0119 0.2487; 0.7342 0.0091 0.7511; 0.7656 0.2431 0.0017; 0.7690 0.2409 0.5028; 0.7320 0.5117 0.2507; 0.7347 0.5068 0.7486; 0.7673 0.7391 0.9963; 0.7639 0.7426 0.5017", "Mo": "0.2317 0.5124 0.2481", "O": "0.1400 0.1629 0.1347; 0.1180 0.1478 0.3773; 0.1328 0.1435 0.6215; 0.1317 0.1576 0.8641; 0.0714 0.4235 0.1947; 0.1888 0.4159 0.4194; 0.0690 0.4087 0.6761; 0.1849 0.4139 0.9351; 0.1452 0.6395 0.1316; 0.1160 0.6435 0.3737; 0.1356 0.6422 0.6245; 0.1169 0.6427 0.8768; 0.0748 0.9071 0.2085; 0.1905 0.9156 0.4399; 0.0664 0.9088 0.6800; 0.1981 0.9024 0.9172; 0.3830 0.1189 0.1254; 0.3686 0.1063 0.3759; 0.3842 0.1065 0.6235; 0.3705 0.1004 0.8742; 0.3110 0.3647 0.1932; 0.4345 0.3386 0.4319; 0.3163 0.3398 0.6801; 0.4304 0.3403 0.9312; 0.3803 0.6012 0.1280; 0.3537 0.6016 0.3669; 0.3846 0.6039 0.6210; 0.3699 0.6046 0.8730; 0.3211 0.8459 0.1744; 0.4347 0.8353 0.4286; 0.3210 0.8380 0.6781; 0.4428 0.8340 0.9324; 0.6303 0.1472 0.1259; 0.6179 0.1448 0.3758; 0.6343 0.1438 0.6251; 0.6124 0.1442 0.8765; 0.5640 0.4089 0.1792; 0.6842 0.4083 0.4291; 0.5668 0.4077 0.6793; 0.6806 0.4090 0.9288; 0.6308 0.6448 0.1255; 0.6096 0.6426 0.3758; 0.6337 0.6426 0.6249; 0.6197 0.6438 0.8737; 0.5667 0.9129 0.1826; 0.6839 0.9104 0.4297; 0.5662 0.9094 0.6788; 0.6853 0.9134 0.9327; 0.8703 0.1197 0.1366; 0.8691 0.1057 0.3783; 0.8856 0.1040 0.6248; 0.8544 0.1214 0.8663; 0.8223 0.3532 0.1783; 0.9360 0.3408 0.4316; 0.8192 0.3412 0.6780; 0.9398 0.3370 0.9362; 0.8861 0.6107 0.1243; 0.8627 0.6064 0.3754; 0.8832 0.6046 0.6231; 0.8677 0.5884 0.8738; 0.8190 0.8450 0.1765; 0.9338 0.8368 0.4351; 0.8141 0.8393 0.6781; 0.9245 0.8174 0.9180"}}, "notes_on_the_results": {"doubts": ["The cell that is listed as tetragonal is so only on average. It has distorted with the cell's own period, and only 60% of the Hf and Zr that could have eight bonds keep them. An undistorted tetragonal phase would lie higher.", "In r²SCAN, the tetragonal phase relaxed to a structure nearer to the polar phase. It ended 0.11 Å rms from the pure polar phase, with 0 atoms over 0.7 Å from its sites, and 5% of the way to the Pbcn phase.", "In LDA, the Pbcn phase relaxed to a structure nearer to the polar phase. It ended 0.09 Å rms from the pure polar phase, with 0 atoms over 0.7 Å from its sites, and 3% of the way to another variant of it."]}, "run_times": ["one phase's search with PET-MAD, and its r²SCAN+rVV10 relaxations in our DFT code, 20 runs (96 atoms): 165 to 1,479 s each on 8 vCPUs (AMD EPYC, AMD EPYC 9755, Intel Xeon).", "tighter r²SCAN+rVV10 relaxations of the phases in our DFT code, 15 runs (96 atoms): 68 to 356 s each on 8 vCPUs (AMD EPYC 9755).", "r²SCAN+rVV10 single points in our DFT code, with a search for lower electronic states and Bader charges (96 atoms): 2,628 s on 8 vCPUs (AMD EPYC 9755).", "the phases, bands and saddle relaxed again in r²SCAN, in our DFT code, with steps from PET-MAD (96 atoms): 7,773 s on 8 vCPUs (AMD EPYC 9755).", "tighter r²SCAN relaxations of the phases in our DFT code (96 atoms): 371 s on 8 vCPUs (AMD EPYC 9755).", "r²SCAN single points in our DFT code, with a search for lower electronic states (96 atoms): 971 s on 8 vCPUs (AMD EPYC 9755).", "the phases, bands and saddle relaxed again in PBEsol, in our DFT code, with steps from PET-MAD (96 atoms): 2,146 s on 8 vCPUs (AMD EPYC 9755).", "tighter PBEsol relaxations of the phases in our DFT code (96 atoms): 364 s on 8 vCPUs (AMD EPYC 9755).", "PBEsol single points in our DFT code, with a search for lower electronic states (96 atoms): 270 s on 8 vCPUs (AMD EPYC 9755).", "the phases, bands and saddle relaxed again in LDA, in our DFT code, with steps from PET-MAD (96 atoms): 4,982 s on 8 vCPUs (AMD EPYC 9755).", "tighter LDA relaxations of the phases in our DFT code (96 atoms): 276 s on 8 vCPUs (AMD EPYC 9755).", "LDA single points in our DFT code, with a search for lower electronic states (96 atoms): 197 s on 8 vCPUs (AMD EPYC 9755).", "HSE06 single points in our DFT code, with a search for lower electronic states, 2 runs (96 atoms): 83 to 93 s each on one H100.", "r²SCAN+rVV10 single points in our DFT code, with a search for lower electronic states, 3 runs (96 atoms): 245 to 410 s each on 8 vCPUs (AMD EPYC 9755)."]}